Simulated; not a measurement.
{"formula": "KMnP", "space_group": "P4/nmm", "property": "magnetocrystalline anisotropy and orbital moments", "method": {"name": "r²SCAN with spin–orbit coupling, in the projected form, by second variation", "program": "dft", "known_error": "On insulators with first-row d³ or high-spin d⁵ ions in our tests, it missed the measured anisotropy by up to 0.35 meV per magnetic atom. On eight of those in the DFT code, second variation missed by up to 0.13 meV, which was half of that crystal's measured value, and gave the wrong sign for one with a tiny anisotropy. r²SCAN has no unique form for spins that can tilt. On 60 random magnets with small cells, in the DFT code but with older PAW data and coarser k-meshes, the spin–orbit part in its multicollinear form, which we trust less, differed from the projected form's by a median of 21%, and had the other sign for 6. In the projected form, second variation came within 10% of self-consistent runs for 56 of the 58 of those that had both."}, "notes": ["In the calculated order, spins are opposed in all of the Mn–Mn pairs at 2.98 Å and in none at 4.22 Å. The real crystal's pattern can be another.", "The anisotropy is for 0 K, and includes the dipolar energy. We haven't tested the orbital moments against measurements.", "The remaining notes are on the crystal's structure and ground state.", "r²SCAN can choose the wrong magnetic order, or give one to a crystal that really has none."], "caution": "Some of these results are doubtful; see the notes after them.", "structure": {"origin_choice": 2, "cell": {"a": 4.215, "c": 7.688}, "sites": [["K", "2c", 0.25, 0.25, 0.3531], ["Mn", "2a", 0.75, 0.25, 0], ["P", "2c", 0.25, 0.25, 0.8256]], "relaxed_in": "r²SCAN", "starting_structure": "a measured one from the Crystallography Open Database"}, "values": {"anisotropy_constant_MJ_per_m3": 0.31, "anisotropy_energy_meV_per_magnetic_atom": 0.13, "easy_axis": "c", "direction_is_clear_of_the_known_error": false, "orbital_moments_μB": {"spins along c": {"Mn": 0.007}, "spins along a": {"Mn": 0.007}}}, "ground_state": {"method": "r²SCAN", "program": "dft", "energy_above_hull_meV_per_atom": 0, "magnetic_order": "antiferromagnetic"}, "notes_on_the_results": {"notes": ["Spin–orbit coupling is added to the collinear state by second variation. In r²SCAN the spin moments within atomic spheres are Mn ±3.92 μB. Without spin–orbit coupling, and on a rough k-mesh, the gap is about 1.3 eV.", "The easy axis comes out as c. Spins at right angles to it, along a, cost 0.132 meV per magnetic atom more, so K = 0.310 MJ/m³. In our tests on insulators semilocal functionals have missed by as much as this K, so which direction is easiest is in some doubt.", "In meV per magnetic atom, the energy along a less that along c is made of +0.064 from spin–orbit coupling in second variation and +0.068 from the dipolar fields between the atoms (without a sample's shape). Half the change in each element's spin–orbit energy is K +0.001, Mn +0.051, P +0.011. That splits what two elements cause together equally between them, and would add up to the first part if second order were exact.", "Orbital moments are means over a site's atoms, projected on orthogonalised (Löwdin) atomic orbitals, in second variation, and positive where parallel to the atom's spin.", "The dipolar part is summed over the spin density of the run without spin–orbit coupling. It leaves out each atom's field on itself, taking an atom to be all the points that lie nearest to it. With touching spheres as the atoms, it would be +0.072 meV per magnetic atom, in place of +0.068.", "In its projected form, r²SCAN sees the spin density only along the direction that is being tested, so a tilt of the spins away from that direction has no exchange field.", "The finest k-mesh has 288 points, with a smearing of 0.05 eV. The directions are compared by their free energies at that smearing. The PAW data and the cutoff, of 528 eV, are the defaults of the DFT code.", "The remaining notes are on the crystal's structure and ground state.", "Without a U, the gap in r²SCAN of a compound with moments on an open d shell can be several times too narrow."]}, "run_times": {"this_property": ["r²SCAN single point (12 atoms, 36 k-points, spin-polarised): 10 s on 4 vCPUs (Intel Xeon).", "NumPy and SciPy, dipolar sum over the spin density: 5 s on 4 vCPUs (Intel Xeon).", "r²SCAN single point with force-theorem magnetic anisotropy, continued from the converged state, 2 runs (12 atoms, 36 k-points, spin-polarised): 41 s and 88 s (288-point k-mesh for the non-self-consistent bands) on 4 vCPUs (Intel Xeon).", "Together these used 9.6 vCPU-minutes."]}}